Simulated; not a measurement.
{"material": "amorphous Si₆₃Mg₂₄B₁₃ oxide", "nominal_atomic_percent": {"B": 4.82, "Mg": 8.91, "O": 62.89, "Si": 23.38}, "how_its_cells_were_made": "The learned potential PET-MAD-S 1.6 cooled 6 melts of about 99 atoms (starting temperature 4100 to 4500 K) at 110 to 120 K/ps, with its pressure corrected to DFT's, to 45% of their starting temperature, and then to 300 K in a few ps. VASP, in r²SCAN+rVV10 without spin, then relaxed each glass's atoms and volume at 0 K. Springs kept the hot anions from pairing. So fast a quench leaves more disorder than a real glass has, and the composition may really crystallise or unmix.", "cell": "Number 2 of 6. One cell's values scatter about the glass's.", "atoms_in_the_cell": {"B": 6, "Mg": 9, "O": 64, "Si": 23}, "structure": {"method": "A learned potential's quench, last relaxed in r²SCAN+rVV10 by our DFT code.", "cubic_cell_side_angstrom": 11.347, "positions_angstrom": {"B": [[0.33, 7.37, 7.31], [7.91, 1.87, 7.73], [4.37, 1.7, 2.65], [9.7, 2.35, 10.94], [4.78, 3.55, 5.44], [7.93, 4.3, 0.02]], "Mg": [[5.81, 7.33, 6.29], [2.72, 7.75, 5.53], [0.01, 5.69, 3.62], [3.05, 7.72, 8.34], [6.66, 0.05, 3.24], [10.13, 4.38, 1.21], [11.24, 4.9, 6.46], [7.45, 9.56, 5.47], [3.41, 10.33, 1.71]], "O": [[1.89, 11.28, 2.78], [9.88, 2.06, 4.87], [3.44, 9.05, 6.94], [3.24, 9.54, 4.1], [8.68, 3.15, 0.14], [0.29, 8.86, 10.36], [10.82, 6.46, 7.97], [1.73, 2.34, 9.62], [9.81, 8.47, 4.4], [0.92, 3.96, 7.72], [0.97, 7.37, 4.49], [10.0, 4.0, 3.02], [8.07, 11.31, 4.96], [8.43, 5.39, 0.74], [4.64, 8.61, 2.2], [8.01, 0.04, 1.88], [4.61, 0.11, 6.79], [1.78, 6.85, 10.96], [5.34, 2.67, 2.42], [6.04, 9.68, 4.08], [3.43, 4.23, 8.73], [4.49, 2.23, 5.33], [10.85, 5.5, 10.47], [7.05, 9.08, 1.14], [0.69, 9.97, 4.74], [4.56, 7.49, 4.74], [8.68, 5.29, 8.85], [1.67, 4.25, 0.05], [5.09, 8.23, 10.96], [4.68, 0.4, 2.72], [4.23, 10.73, 0.06], [7.38, 2.11, 3.87], [9.96, 5.98, 5.18], [0.42, 2.06, 3.07], [7.85, 2.83, 8.7], [9.39, 7.64, 9.9], [11.12, 8.42, 6.64], [4.14, 4.4, 6.29], [9.48, 9.57, 0.42], [7.64, 7.49, 5.51], [2.84, 8.88, 9.92], [1.66, 1.6, 0.77], [3.1, 2.25, 2.8], [8.09, 0.57, 8.13], [9.67, 10.17, 9.22], [10.92, 2.86, 11.31], [7.15, 4.46, 2.59], [1.63, 7.03, 7.2], [6.09, 4.65, 8.03], [0.45, 4.06, 4.8], [2.02, 9.1, 1.13], [6.9, 4.43, 10.52], [7.58, 10.92, 10.62], [6.09, 9.21, 6.81], [6.23, 6.67, 1.51], [4.92, 9.98, 8.94], [2.47, 0.49, 5.29], [9.58, 1.25, 10.22], [8.46, 6.71, 3.08], [4.48, 6.57, 7.69], [7.83, 2.22, 6.43], [2.83, 2.04, 7.37], [5.77, 4.08, 4.67], [0.2, 5.75, 1.59]], "Si": [[8.37, 1.51, 5.05], [4.5, 4.97, 7.76], [5.76, 8.16, 1.08], [6.41, 3.31, 3.4], [8.67, 0.05, 9.54], [10.05, 9.06, 10.35], [10.84, 3.04, 3.98], [7.36, 4.34, 8.95], [11.32, 8.54, 5.01], [2.17, 3.2, 8.29], [8.03, 10.31, 0.75], [3.57, 1.21, 6.23], [1.22, 2.74, 11.07], [0.85, 5.66, 0.13], [4.74, 8.81, 3.84], [2.07, 10.66, 4.29], [7.53, 5.91, 2.06], [1.73, 1.52, 2.38], [4.75, 9.93, 7.33], [8.92, 7.07, 4.63], [9.93, 6.23, 9.32], [4.32, 9.58, 10.36], [1.71, 8.49, 11.08]]}}, "density": {"method": "The volume that VASP's r²SCAN+rVV10 gave after the learned potential's quench.", "known_error": "It was 4% from the measured density (root mean square) in 45 oxide glasses and dense films.", "g_per_cm3": 2.22}, "thermal_conductivity": {"method": "Calculated by the harmonic theory of Allen and Feldman, in r²SCAN+rVV10 without spin, by our plane-wave PAW DFT code. That relaxed the cell's atoms again at its volume, to 0.003 eV/Å, and found its force constants by perturbation theory, at 500 eV and Γ. They were interpolated to 4×4×4 wavevectors, with the long-ranged forces of the Born charges. A mode's diffusivity sums its couplings to the others by the heat flux, and we gave that sum's delta function a Gaussian's standard deviation of 1.5 meV, which is four spacings of the lower half of the modes. The modes have Bose–Einstein statistics, and the structure is frozen at every temperature. Anharmonicity, the long free paths of sound waves, any electrons' heat and a film's interfaces are left out.", "known_error": "It usually reads low, and it failed its check on films. For about 55 bulk oxide glasses at room temperature, it gave a median 0.8 of the measured value, and 0.65 to 1.1 for eight in ten. About a quarter of those were measured as diffusivities, which we multiplied by our own heat capacities. For 19 oxide and nitride films the median was 0.8 too, but that range was 0.5 to 1.6, and it predicted the changes between one laboratory's films no better than assuming none. In–Zn and In–Ga–Zn oxides read 0.45 to 0.75, and no oxide of Hf or Zr could be checked. Other temperatures are nearly unchecked, and the cold values can be much lower still, as Si₃N₄'s was at 100 K.", "at_300_k_w_per_m_k": 0.837, "along_x_y_and_z_at_300_k_w_per_m_k": [0.87, 0.844, 0.796], "by_temperature_w_per_m_k": {"100 K": 0.425, "150 K": 0.588, "200 K": 0.7, "250 K": 0.779, "300 K": 0.837, "400 K": 0.915, "500 K": 0.963, "600 K": 0.994}}, "dielectric_response": {"method": "Perturbation theory in r²SCAN+rVV10 by our DFT code, on a shifted 2×2×2 mesh, with the ions' part from the harmonic modes at Γ. One soft mode can dominate that part in a cell.", "known_error": "These weren't themselves checked against measurements. In 356 oxide cells both constants were a median 2% above those of a method in VASP, whose static constant erred by about 25% against measured oxides. That one was 1.6 to 1.8 times too high for five of nine films with much La or Zr, and only 0.4 to 0.6 of the four highest measured constants, those of Nb₂O₅, SrTa₂O₆, LaLuO₃ and a bismuth borate.", "electronic_dielectric_constant": 2.2, "static_dielectric_constant": 4.41, "mean_born_charges_e": {"B": 2.17, "Mg": 1.96, "O": -1.61, "Si": 3.16}}, "run_times": ["r²SCAN+rVV10 relaxation, perturbation theory with a field and Allen–Feldman sums in our DFT code (102 atoms): 449 s on 16 vCPUs (AMD EPYC)."]}